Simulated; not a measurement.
{"formula": "Zr2Ru5InSi2", "space_group": "P4/mbm", "property": "Bader charges", "method": {"name": "r²SCAN, with Bader's analysis of the density", "program": "our DFT code", "known_error": "In our tests on over 100 crystals, our DFT code's and VASP's mean charges of an element differed by 0.01 e in the median, and by about 0.3 e at most, in perchlorates, where our DFT code's match a calculation with all the electrons."}, "notes": ["Sites are numbered by element in the order of the structure's list, and are given only where an element's atoms differ by 0.05 e or more.", "A Bader charge is not an oxidation state: in a salt it's usually smaller, and in an alloy it also counts how the atoms share the space.", "Our own script averages the atoms' charges, and gives any maximum of the density on a bond between two like atoms of a non-metal or metalloid to those atoms.", "Electrons between the atoms, as in an electride, count as an atom's unless the density has a maximum there."], "structure": {"cell": {"a": 9.79, "c": 3.262}, "sites": [["Zr", "4g", 0.1745, 0.6745, 0], ["Ru", "2c", 0, 0.5, 0.5], ["Ru", "8j", 0.069, 0.2143, 0.5], ["In", "2a", 0, 0, 0], ["Si", "4g", 0.3748, 0.8748, 0]], "relaxed_in": "r²SCAN", "starting_structure": "a calculated one from the Alexandria database"}, "values": {"mean_charges_e": {"Zr": 1.74, "Ru": -1.07, "In": 0.41, "Si": 0.73}, "charges_of_unlike_sites_e": {"Ru1": -1.13, "Ru2": -1.05}, "mean_basin_volumes_Å3": {"Zr": 13.5, "Ru": 18.9, "In": 15.8, "Si": 9.6}}, "ground_state": {"method": "r²SCAN", "program": "our DFT code", "energy_above_hull_meV_per_atom": 0, "magnetic_order": "none"}, "run_times": {"this_property": ["Our DFT code, r²SCAN single point with Bader charges (20 atoms, 288 k-points): 34 s on 16 vCPUs (AMD EPYC)."]}}